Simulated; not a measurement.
{"formula": "ZrV2", "space_group": "Fd-3m", "property": "phonon-limited electrical resistivity", "method": {"name": "An attempt at harmonic phonons and their coupling to each spin's electrons by linear response in PBEsol, without spin–orbit coupling", "program": "dft", "known_error": "It leaves out magnons and disorder of the spins, and in our tests it gave 0.24 to 0.79 times the measured resistivities of seven magnets that are ordered at 300 K, and Fe's current a polarisation of 21%, against 77% measured in a film (arXiv:2412.20531)."}, "notes": ["It's in PBEsol since we don't run r²SCAN's linear response on magnets.", "The remaining notes are on the crystal's structure and ground state.", "A real form can lie above another if it is made at high pressure or temperature. DFT can also misrank two forms, as r²SCAN puts rutile above anatase, and hcp Co above bcc.", "r²SCAN can give a metal moments that are too large, or that the real one lacks, and can choose the wrong order."], "caution": "The crystal's structure or ground state is in some doubt; see the notes after the results.", "values": {"resistivity_300K_microohm_cm": null}, "structure": {"origin_choice": 2, "cell": {"a": 7.42}, "sites": [["Zr", "8a", 0.125, 0.125, 0.125], ["V", "16d", 0.5, 0.5, 0.5]], "relaxed_in": "r²SCAN", "starting_structure": "a measured one from the Crystallography Open Database"}, "ground_state": {"method": "r²SCAN", "program": "dft", "energy_above_hull_meV_per_atom": 63, "magnetic_order": "antiferromagnetic", "kind_of_order_is_decided_in_this_method": false}, "notes_on_the_results": {"notes": ["No value is given. PBEsol loses its moments, so the response would be of another state than the ground state's. Either state may be the real one.", "The remaining notes are on the crystal's structure and ground state.", "Another structure of this formula, one from the Materials Project in space group P6_3/mmc, lies 15 meV per atom below the crystal.", "The magnetic order is undecided, since the lowest states are too close to rank with confidence.", "In its magnetic order, a distortion strains the crystal by up to 0.3%, which is averaged out in the structure that is given."]}, "run_times": {"this_property": ["PBEsol single point, 2 runs (6 atoms, spin-polarised): 7 s (5×5×5 k-mesh) and 19 s (10×10×10 k-mesh) on 4 vCPUs (Intel Xeon).", "PBEsol relaxation, 2 runs (6 atoms): 11 s (7×7×7 k-mesh, 6 steps) and 20 s (10×10×10 k-mesh, 4 steps) on 4 vCPUs (Intel Xeon).", "Together these used 3.8 vCPU-minutes."]}}